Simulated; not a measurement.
{"formula": "LaCu2GaP", "space_group": "I4mm", "property": "Bader charges", "method": {"name": "r²SCAN, with Bader's analysis of the density", "program": "our DFT code", "known_error": "In our tests on over 100 crystals, our DFT code's and VASP's mean charges of an element differed by 0.01 e in the median, and by about 0.3 e at most, in perchlorates, where our DFT code's match a calculation with all the electrons."}, "notes": ["A Bader charge is not an oxidation state: in a salt it's usually smaller, and in an alloy it also counts how the atoms share the space.", "Our own script averages the atoms' charges, and gives any maximum of the density on a bond between two like atoms of a non-metal or metalloid to those atoms.", "Electrons between the atoms, as in an electride, count as an atom's unless the density has a maximum there."], "values": {"mean_charges_e": {"La": 1.52, "Cu": -0.12, "Ga": -0.2, "P": -1.09}, "mean_basin_volumes_Å3": {"La": 21.0, "Cu": 14.2, "Ga": 16.7, "P": 20.2}}, "structure": {"cell": {"a": 4.129, "c": 10.129}, "sites": [["La", "2a", 0, 0, 0], ["Cu", "4b", 0, 0.5, 0.2451], ["Ga", "2a", 0, 0, 0.3737], ["P", "2a", 0, 0, 0.6187]], "relaxed_in": "r²SCAN", "starting_structure": "a calculated one from the Open Quantum Materials Database"}, "ground_state": {"method": "r²SCAN", "program": "our DFT code", "energy_above_hull_meV_per_atom": 97, "magnetic_order": "none"}, "run_times": {"this_property": ["Our DFT code, r²SCAN single point with Bader charges (5 atoms, 972 k-points): 19 s on 4 vCPUs (AMD EPYC)."]}}